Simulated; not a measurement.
{"formula": "V4Rh4Pt5", "space_group": "I4/m", "property": "Bader charges", "method": {"name": "r²SCAN, with Bader's analysis of the density", "program": "our DFT code", "known_error": "In our tests on over 100 crystals, our DFT code's and VASP's mean charges of an element differed by 0.01 e in the median, and by about 0.3 e at most, in perchlorates, where our DFT code's match a calculation with all the electrons."}, "notes": ["Sites are numbered by element in the order of the structure's list, and are given only where an element's atoms differ by 0.05 e or more.", "A Bader charge is not an oxidation state: in a salt it's usually smaller, and in an alloy it also counts how the atoms share the space.", "Our own script averages the atoms' charges, and gives any maximum of the density on a bond between two like atoms of a non-metal or metalloid to those atoms.", "Electrons between the atoms, as in an electride, count as an atom's unless the density has a maximum there.", "The values leave out spin–orbit coupling.", "The remaining notes are on the crystal's structure and ground state.", "r²SCAN can give a metal moments that are too large, or that the real one lacks, and can choose the wrong order."], "caution": "The crystal's structure or ground state is in some doubt; see the notes after the results.", "values": {"mean_charges_e": {"V": 1.28, "Rh": -0.42, "Pt": -0.7}, "charges_of_unlike_sites_e": {"Pt1": -0.52, "Pt2": -0.74}, "mean_basin_volumes_Å3": {"V": 9.2, "Rh": 15.6, "Pt": 17.0}}, "structure": {"cell": {"a": 9.783, "c": 3.85}, "sites": [["V", "8h", 0.1453, 0.2406, 0], ["Rh", "8h", 0.0877, 0.6217, 0], ["Pt", "2a", 0, 0, 0], ["Pt", "8h", 0.306, 0.4514, 0]], "relaxed_in": "r²SCAN", "starting_structure": "a calculated one from the Alexandria database"}, "ground_state": {"method": "r²SCAN", "program": "our DFT code", "energy_above_hull_meV_per_atom": 70, "magnetic_order": "antiferromagnetic", "kind_of_order_is_decided_in_this_method": false}, "notes_on_the_results": {"notes": ["The remaining notes are on the crystal's structure and ground state.", "The magnetic order is undecided, since the lowest states are too close to rank with confidence."]}, "run_times": {"this_property": ["Our DFT code, r²SCAN single point with Bader charges (13 atoms, 768 k-points, spin-polarised): 3.1 min on 16 vCPUs (Intel Xeon)."]}}